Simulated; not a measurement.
{"formula": "YMn2Si2", "space_group": "I4/mmm", "property": "orbital make-up of the electronic states", "method": {"name": "r²SCAN, with Löwdin's projections of the states", "program": "our DFT code", "known_error": "In our tests on 61 crystals, our DFT code and VASP agreed within 0.05 eV on a centre and 1 point on a share nine times in ten, but another choice of orbitals often changes a share by 10 to 60% of itself, and typically moves a centre by 0.1 eV, or by 0.3 for an early metal's d and 0.7 for a metal's p."}, "notes": ["Our DFT code projects the states on free atoms' orbitals, made orthogonal by Löwdin's method, and our own script averages over energy, so counts and shares are approximate.", "A shell's centre is the mean energy of the middle 80% of its filled states, over all its element's atoms, and its marks are the means around their 10% and 90% points. Its count includes its share of the bonds, so a formally empty shell has one too.", "Energies are from the Fermi level, and states are counted down to −12 eV, or −17 for Y 4d and Si 3p. A shell may have gaps between its marks, so its centre is a mean and needn't be a level. Weight in a distant band can pull a mark far out, and the centre too.", "Densities of states are of both spins, and are converged to about 5%, except beside narrow peaks and in dips. Those at the Fermi level are averaged over about 0.1 eV, so beside a steep edge they take in its tail.", "The rest of the states lies in shells that aren't named, such as most elements' outer s, or in no orbital, as between the atoms. Most metals' empty p shells aren't projected on, so their neighbours' counts and shares take in part of that weight.", "The d shell of Y is wide enough to take in part of the neighbours' states, so its weight in the filled states and at the Fermi level can be too high.", "The remaining notes are on the crystal's structure and ground state.", "r²SCAN can give a metal moments that are too large, or that the real one lacks, and can choose the wrong order."], "values": {"filled_shells": {"Y 4d": {"electrons_per_atom": 2.3, "centre_eV": -2.7, "lower_mark_eV": -7.9, "upper_mark_eV": -0.4}, "Mn 3d": {"electrons_per_atom": 5.9, "centre_eV": -2.17, "lower_mark_eV": -4.1, "upper_mark_eV": -0.7}, "Si 3p": {"electrons_per_atom": 3.1, "centre_eV": -3.32, "lower_mark_eV": -5.9, "upper_mark_eV": -1.3}}, "states_at_the_fermi_level_per_eV_per_atom": 0.38, "mean_states_per_eV_per_atom_in_ranges_from_the_fermi_level": {"−1.5 to 0 eV": 0.74, "−0.3 to 0 eV": 0.48, "0 to 0.3 eV": 0.39, "0 to 1.5 eV": 0.57}, "shares_at_the_fermi_level_percent": {"Mn 3d": 63, "Y 4d": 17, "Si 3p": 11, "the rest": 10}, "states_at_the_fermi_level_per_eV_per_atom_of_its_element": {"Y 4d": 0.32, "Mn 3d": 0.59, "Si 3p": 0.1}}, "structure": {"cell": {"a": 3.882, "c": 10.485}, "sites": [["Y", "2a", 0, 0, 0], ["Mn", "4d", 0, 0.5, 0.25], ["Si", "4e", 0, 0, 0.3821]], "relaxed_in": "r²SCAN", "starting_structure": "a calculated one from the Materials Project"}, "ground_state": {"method": "r²SCAN", "program": "our DFT code", "energy_above_hull_meV_per_atom": 0, "magnetic_order": "antiferromagnetic"}, "notes_on_the_results": {"notes": ["Within 1.5 eV of the Fermi level the density of states, per eV and atom and averaged over about 0.1 eV, is highest (1.02) at −1.40 eV. Within 1.5 eV of the Fermi level it is lowest (0.26) at +0.50 eV."]}, "run_times": {"this_property": ["Our DFT code, r²SCAN single point with density of states (10 atoms, 324 k-points, 2,023-point k-mesh for the density of states, spin-polarised): 10 s on 16 vCPUs (AMD EPYC)."]}}